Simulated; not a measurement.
{"material": "amorphous SiO₂/largely crystalline HfO₂ with an oxide layer of 50% La and 50% W, at 10.9×10¹⁴ cations/cm²", "family": "thinner and thicker dipole layers between amorphous silica and largely crystalline hafnia", "design": {"dopant": "W", "codopant": "La", "share": 50, "cations": 12}, "added_cations_1e14_per_cm2": {"La": 5.44, "W": 5.44}, "method": "Learned potentials made this structure. NEP89 quenched the two films, and PET-MAD relaxed them, and then, with every mass set to 25 u, melted the middle of the stack at 5000 K, held it at 3200 K for 4.5 ps, cooled it to 1400 K in 9 ps and then to 100 K, and relaxed it. r²SCAN at 500 eV (PAW, Γ point, dipole correction) then relaxed it for up to 12 steps, towards 0.12 eV/Å. Atoms tagged 0 stayed where the potentials put them, and those tagged 2 moved as one body. The undoped stacks' and crystalline oxides' values were calculated beforehand in the DFT code, with the same PAW files. A threshold shift is the vacuum step of a blank, which is the same stack with a layer of HfO₂, less this stack's. The blank's layer has as many cations as this one. What HSE06 adds to the blank is taken from a blank with eight. No cell was tested for whether bonds still join the silica to the hafnia.", "check_against_measurements": "At this dose the method failed its check. With La, Al and Y, mean shifts from the blank were 0.37 V off, where predicting no shift gives 0.29, though the three came out in the measured order. From the stack with no layer, which wasn't the check's zero, they were 0.20 V off. The measured values were interpolated or scaled from other doses, and the other elements and quantities are unchecked at this one. Measured with La alone, in other stacks: −55 mV for each 10¹⁴/cm² (Suarez-Segovia et al., IEEE Electron Device Letters), and −0.35 V from a cap of unknown dose (Sato et al., VLSI Symposium 2008). No measured shift was compared for W.", "limits": "There is no silicon channel, gate metal or fixed charge, and the layer was put at the interface by hand. The potentials have no explicit long-range electrostatics. PET-MAD's energies favour large dipoles more than r²SCAN's do, so it probably exaggerates differences between layers. The slab's free faces can set its gap. The melt's height is fixed by an assumed volume for each oxide, which the added thickness mostly repeats.", "note": "This is one small glass. Its step scatters from glass to glass by 0.6 to 1.2 V, depending on the layer, so only the mean of many is a prediction. A state's shares are as the DFT code divides it among the atoms, and another division would give other shares.", "zero_of_the_shifts": "The blank only adds HfO₂ to HfO₂, which should shift nothing, yet its vacuum step lies 0.41 ± 0.05 V from that of the stack with no layer, for an unknown cause. So the zero of these shifts is unsure by about that much, and those from the blank were mostly more negative than the measured ones.", "threshold_shift_of_all_cells_V": {"mean": -0.725, "standard_error": 0.071, "cells": 125, "mean_from_the_stack_with_no_layer": -0.318}, "r2SCAN": {"vacuum_step_hafnia_less_silica_eV": -0.399, "slab_gap_eV": 3.124, "highest_filled_state_shares": {"O": 0.94, "Si": 0.0, "Hf": 0.06, "La": 0.0, "W": 0.0}, "lowest_empty_state_shares": {"O": 0.39, "Si": 0.0, "Hf": 0.01, "La": 0.08, "W": 0.52}, "threshold_shift_V": -0.853, "largest_force_left_eV_per_angstrom": 0.083, "dopants": {"La": {"effective_coordination_number": 5.17, "oxygen_bond_angstrom": 2.412, "share_of_its_oxygens_on_Si": 0.2, "share_of_its_oxygens_on_Hf": 0.23}, "W": {"effective_coordination_number": 4.06, "oxygen_bond_angstrom": 1.795, "share_of_its_oxygens_on_Si": 0.04, "share_of_its_oxygens_on_Hf": 0.24}}, "Si_O_Si_bridges": 45, "oxygens_on_one_Si": 6, "O_O_bonds": 0}, "structure_from_the_learned_potentials": {"cell_angstrom": [10.5, 10.5, 32.0], "elements": "O O O O Si O O Si Si Si O O Si O O O O Si Si O O O O O Si Si O Si O O O O O Si Si Si O Si Si Si Si O O O O O O Si O O O O O O O O O O Si Si Si O O Si O O Si O O O Si O O O Hf O O Hf O O O Hf O O Hf O Hf Hf O O O O Hf Hf Hf O O O Hf Hf O O O O O O O Hf Hf Hf Hf O O Hf Hf O O O O Hf O O Hf Hf O Hf O Hf O O O Hf O O O O O O Hf O O O O O O La La O O W O W O O O O O O La O O O O O La O O O O W O O O O W La O W O O O La W", "tags": "010010111110011101101110100110101000000001110010011010100001000001101110212112121222212221121112211222222211111112221111121121121212121222221211111111111111111111111111111111111111111", "positions_angstrom": [[6.782, 2.084, 7.463], [1.929, 5.04, 14.031], [2.41, 1.189, 8.26], [6.141, 0.869, 5.224], [1.992, 6.552, 13.393], [6.708, 7.78, 6.492], [5.192, 7.436, 12.304], [0.337, 0.219, 11.349], [10.105, 5.238, 9.735], [6.467, 8.43, 11.945], [2.556, 3.308, 12.108], [4.824, 8.987, 5.344], [7.979, 6.825, 6.91], [4.912, 2.038, 11.901], [4.615, 6.103, 9.982], [10.239, 3.821, 10.411], [10.348, 5.186, 8.145], [2.609, 0.313, 9.602], [8.229, 7.339, 9.83], [9.706, 1.882, 7.866], [0.46, 7.079, 12.926], [7.42, 2.144, 13.64], [9.235, 8.111, 10.85], [5.014, 4.557, 7.66], [5.318, 0.716, 11.043], [10.426, 5.354, 6.53], [1.465, 5.712, 6.078], [1.568, 3.576, 13.35], [2.216, 9.296, 9.221], [2.702, 5.34, 8.356], [1.637, 0.945, 10.714], [10.083, 3.88, 5.973], [10.48, 3.721, 13.268], [9.359, 0.531, 8.7], [7.016, 2.098, 5.85], [4.957, 0.007, 5.952], [5.346, 5.989, 5.402], [6.513, 0.741, 8.32], [1.21, 9.049, 7.984], [5.143, 7.518, 6.012], [9.977, 2.309, 6.319], [8.54, 5.754, 10.069], [10.306, 0.953, 12.633], [1.139, 0.999, 16.913], [9.336, 6.486, 6.034], [7.905, 10.429, 8.339], [4.059, 0.18, 10.231], [2.366, 6.455, 7.229], [0.948, 1.643, 5.984], [0.574, 6.434, 10.385], [6.337, 1.202, 9.872], [7.331, 5.355, 7.099], [2.652, 7.51, 14.47], [8.602, 1.874, 5.51], [4.011, 3.571, 9.922], [1.222, 7.476, 7.774], [6.362, 3.542, 5.45], [3.753, 7.246, 6.875], [2.174, 0.802, 6.664], [4.388, 6.216, 11.597], [5.979, 4.816, 6.38], [10.334, 9.829, 8.259], [5.356, 10.391, 7.549], [4.13, 4.898, 8.977], [1.809, 9.721, 6.636], [5.568, 5.844, 15.426], [4.072, 3.387, 11.544], [3.577, 0.885, 5.844], [9.568, 0.663, 10.303], [2.837, 6.477, 11.999], [0.198, 7.658, 11.381], [8.545, 7.534, 8.23], [7.623, 5.587, 24.95], [7.602, 4.474, 20.865], [2.371, 6.706, 25.247], [3.687, 9.641, 20.767], [10.129, 3.398, 18.04], [9.373, 1.455, 25.248], [0.728, 1.77, 21.109], [7.621, 8.114, 24.758], [9.358, 6.991, 23.185], [4.121, 4.123, 26.347], [4.113, 2.866, 24.764], [5.872, 8.079, 26.71], [2.371, 1.458, 25.248], [3.163, 10.403, 15.362], [5.874, 6.705, 25.242], [4.121, 9.372, 26.345], [2.374, 5.272, 26.777], [2.277, 4.204, 22.784], [8.007, 1.802, 20.94], [0.618, 8.113, 24.761], [7.516, 8.332, 22.717], [2.396, 0.473, 21.634], [4.126, 3.119, 22.56], [5.875, 5.271, 26.77], [0.62, 2.864, 24.766], [5.927, 9.448, 22.578], [3.652, 8.368, 19.244], [5.873, 1.455, 25.247], [9.372, 2.828, 26.718], [2.369, 8.08, 26.716], [5.872, 0.019, 26.773], [2.373, 0.021, 26.774], [4.121, 0.34, 24.954], [7.621, 2.863, 24.762], [5.831, 1.821, 23.09], [9.289, 5.717, 21.586], [7.504, 2.938, 22.61], [0.548, 3.14, 22.683], [4.229, 8.419, 22.539], [1.882, 2.378, 14.451], [6.952, 7.817, 16.547], [0.622, 9.368, 26.345], [7.622, 9.368, 26.343], [9.373, 0.018, 26.775], [0.591, 9.882, 14.61], [2.337, 1.728, 23.201], [5.78, 6.912, 23.097], [9.55, 0.559, 21.321], [2.268, 4.297, 16.798], [7.623, 0.338, 24.956], [2.149, 5.556, 21.221], [5.928, 5.729, 21.419], [9.371, 8.076, 26.713], [0.706, 8.316, 22.629], [2.496, 6.985, 22.83], [7.624, 4.121, 26.343], [9.998, 9.028, 16.933], [9.371, 5.27, 26.772], [3.705, 1.785, 17.773], [0.623, 4.12, 26.349], [2.485, 9.494, 23.028], [5.871, 2.831, 26.715], [0.486, 6.853, 21.318], [0.623, 0.337, 24.955], [0.624, 5.585, 24.956], [2.371, 2.83, 26.72], [9.374, 6.704, 25.243], [4.113, 8.115, 24.76], [9.447, 1.658, 23.09], [4.121, 5.589, 24.955], [3.539, 2.019, 20.958], [0.378, 4.417, 21.02], [7.641, 6.994, 21.216], [1.603, 2.455, 18.87], [7.989, 3.065, 18.892], [0.701, 6.315, 17.284], [9.724, 1.908, 15.192], [7.021, 6.054, 16.408], [8.608, 5.837, 15.528], [2.274, 5.768, 17.837], [6.833, 7.936, 10.408], [9.244, 4.224, 22.936], [9.748, 8.004, 19.397], [4.752, 7.376, 20.697], [5.944, 4.258, 22.8], [4.135, 4.803, 21.185], [8.997, 2.684, 11.868], [7.655, 2.9, 16.484], [6.951, 5.236, 17.987], [3.636, 6.958, 17.357], [7.995, 10.319, 15.408], [7.511, 8.283, 13.138], [9.138, 8.423, 14.794], [5.936, 9.995, 11.9], [6.344, 1.273, 18.59], [4.791, 4.722, 12.158], [2.372, 6.89, 19.543], [5.1, 0.766, 17.474], [9.74, 0.373, 19.182], [4.706, 9.462, 17.727], [5.788, 1.035, 15.87], [0.81, 9.162, 11.49], [7.962, 1.608, 15.239], [10.373, 4.168, 15.958], [1.869, 9.318, 18.604], [0.022, 9.302, 18.589], [0.773, 9.747, 21.135], [2.32, 4.558, 19.281], [9.149, 9.452, 22.428], [4.51, 8.172, 15.459], [1.58, 0.683, 15.246]]}, "structure_after_r2SCAN": {"cell_angstrom": [10.5, 10.5, 32.0], "elements": "O O O O Si O O Si Si Si O O Si O O O O Si Si O O O O O Si Si O Si O O O O O Si Si Si O Si Si Si Si O O O O O O Si O O O O O O O O O O Si Si Si O O Si O O Si O O O Si O O O Hf O O Hf O O O Hf O O Hf O Hf Hf O O O O Hf Hf Hf O O O Hf Hf O O O O O O O Hf Hf Hf Hf O O Hf Hf O O O O Hf O O Hf Hf O Hf O Hf O O O Hf O O O O O O Hf O O O O O O La La O O W O W O O O O O O La O O O O O La O O O O W O O O O W La O W O O O La W", "tags": "010010111110011101101110100110101000000001110010011010100001000001101110212112121222212221121112211222222211111112221111121121121212121222221211111111111111111111111111111111111111111", "positions_angstrom": [[6.782, 2.084, 7.463], [2.029, 5.182, 14.056], [2.41, 1.189, 8.26], [6.141, 0.869, 5.224], [2.03, 6.668, 13.366], [6.708, 7.78, 6.492], [5.241, 7.442, 12.267], [0.332, 0.263, 11.343], [10.082, 5.252, 9.741], [6.473, 8.475, 11.924], [2.547, 3.365, 12.167], [4.824, 8.987, 5.344], [7.979, 6.825, 6.91], [4.852, 2.046, 11.888], [4.634, 6.111, 9.956], [10.179, 3.834, 10.427], [10.348, 5.186, 8.145], [2.6, 0.316, 9.607], [8.23, 7.371, 9.83], [9.706, 1.882, 7.866], [0.491, 7.125, 12.903], [7.13, 2.525, 13.611], [9.249, 8.145, 10.823], [5.014, 4.557, 7.66], [5.289, 0.736, 11.035], [10.426, 5.354, 6.53], [1.465, 5.712, 6.078], [1.598, 3.733, 13.416], [2.21, 9.298, 9.221], [2.702, 5.34, 8.356], [1.637, 0.976, 10.704], [10.083, 3.88, 5.973], [10.519, 3.918, 13.292], [9.359, 0.531, 8.7], [7.016, 2.098, 5.85], [4.957, 0.007, 5.952], [5.346, 5.989, 5.402], [6.513, 0.741, 8.32], [1.21, 9.049, 7.984], [5.143, 7.518, 6.012], [9.977, 2.309, 6.319], [8.521, 5.784, 10.067], [10.334, 0.996, 12.647], [0.883, 1.33, 16.947], [9.336, 6.486, 6.034], [7.905, 10.429, 8.339], [4.048, 0.162, 10.226], [2.366, 6.455, 7.229], [0.948, 1.643, 5.984], [0.557, 6.446, 10.38], [6.304, 1.215, 9.858], [7.331, 5.355, 7.099], [2.665, 7.7, 14.392], [8.602, 1.874, 5.51], [3.979, 3.586, 9.931], [1.222, 7.476, 7.774], [6.362, 3.542, 5.45], [3.753, 7.246, 6.875], [2.174, 0.802, 6.664], [4.41, 6.245, 11.574], [5.979, 4.816, 6.38], [10.334, 9.829, 8.259], [5.356, 10.391, 7.549], [4.13, 4.898, 8.977], [1.809, 9.721, 6.636], [5.383, 6.014, 15.549], [4.044, 3.419, 11.558], [3.577, 0.885, 5.844], [9.564, 0.69, 10.303], [2.865, 6.552, 11.964], [0.203, 7.691, 11.371], [8.545, 7.534, 8.23], [7.206, 5.915, 25.057], [7.201, 4.786, 20.964], [1.954, 7.034, 25.354], [3.271, 9.95, 20.899], [9.881, 3.641, 18.099], [8.956, 1.783, 25.355], [0.334, 2.101, 21.218], [7.204, 8.442, 24.865], [8.947, 7.319, 23.288], [3.704, 4.451, 26.454], [3.696, 3.194, 24.871], [5.454, 8.407, 26.817], [1.954, 1.786, 25.355], [3.072, 10.59, 15.631], [5.456, 7.033, 25.349], [3.703, 9.7, 26.452], [1.957, 5.6, 26.884], [1.855, 4.546, 22.885], [7.619, 2.128, 21.04], [0.201, 8.441, 24.868], [7.097, 8.66, 22.827], [1.982, 0.788, 21.767], [3.708, 3.452, 22.658], [5.457, 5.599, 26.877], [0.202, 3.192, 24.872], [5.507, 9.77, 22.694], [3.305, 8.712, 19.364], [5.455, 1.783, 25.354], [8.955, 3.156, 26.825], [1.952, 8.408, 26.823], [5.454, 0.347, 26.88], [1.955, 0.349, 26.881], [3.704, 0.668, 25.061], [7.204, 3.191, 24.869], [5.415, 2.157, 23.181], [8.865, 6.035, 21.707], [7.084, 3.266, 22.707], [0.132, 3.473, 22.794], [3.815, 8.744, 22.662], [1.824, 2.525, 14.526], [6.824, 8.05, 16.478], [0.204, 9.696, 26.452], [7.205, 9.696, 26.45], [8.955, 0.346, 26.882], [0.51, 10.073, 14.76], [1.938, 2.071, 23.305], [5.363, 7.236, 23.203], [9.15, 0.894, 21.437], [1.992, 4.616, 16.925], [7.205, 0.666, 25.063], [1.717, 5.89, 21.327], [5.517, 6.053, 21.529], [8.954, 8.404, 26.82], [0.283, 8.636, 22.732], [2.074, 7.32, 22.917], [7.206, 4.449, 26.45], [9.649, 9.485, 17.013], [8.953, 5.598, 26.879], [3.44, 2.065, 17.839], [0.205, 4.448, 26.456], [2.065, 9.825, 23.162], [5.453, 3.159, 26.822], [0.057, 7.193, 21.402], [0.205, 0.665, 25.062], [0.206, 5.913, 25.063], [1.953, 3.158, 26.827], [8.956, 7.032, 25.35], [3.696, 8.443, 24.867], [9.048, 1.975, 23.191], [3.703, 5.917, 25.062], [3.115, 2.344, 21.04], [-0.053, 4.745, 21.141], [7.224, 7.322, 21.324], [1.359, 2.739, 18.996], [7.758, 3.359, 18.988], [0.352, 6.618, 17.328], [9.388, 2.205, 15.073], [6.899, 6.268, 16.413], [8.438, 6.025, 15.466], [1.908, 6.102, 17.946], [6.844, 8.004, 10.379], [8.821, 4.548, 23.061], [9.378, 8.415, 19.463], [4.365, 7.697, 20.795], [5.532, 4.591, 22.908], [3.717, 5.127, 21.294], [9.034, 2.766, 12.025], [7.442, 3.21, 16.506], [6.901, 5.553, 18.035], [3.297, 7.275, 17.465], [7.695, 10.62, 15.222], [7.544, 8.364, 13.092], [8.944, 8.728, 14.877], [5.921, 10.033, 11.9], [6.069, 1.593, 18.652], [4.79, 4.749, 12.145], [2.003, 7.23, 19.624], [4.84, 1.053, 17.538], [9.396, 0.785, 19.28], [4.494, 9.752, 17.899], [5.573, 1.363, 15.947], [0.804, 9.206, 11.48], [7.618, 1.927, 15.205], [10.158, 4.332, 16.015], [1.521, 9.7, 18.712], [-0.33, 9.712, 18.679], [0.366, 10.078, 21.251], [1.866, 4.901, 19.394], [8.727, 9.777, 22.521], [4.341, 8.366, 15.637], [1.501, 0.875, 15.373]]}, "run_times": ["melt and quench of 2 cells with the learned potential PET-MAD, 64 runs (183 atoms): 2,870 to 6,989 s each on 4 vCPUs (AMD EPYC, Intel Xeon).", "r²SCAN relaxation, 127 runs (183 atoms): 169 to 1,057 s each on 16 vCPUs (AMD EPYC, Intel Xeon).", "HSE06 single point, 3 runs (183 atoms): 567 to 1,254 s each on 16 vCPUs (AMD EPYC, Intel Xeon)."]}